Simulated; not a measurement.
{"formula": "ZnIrSbO6", "space_group": "P4_2nm", "property": "band gap", "method": {"name": "HSE06, without phonons or spin–orbit coupling", "program": "The DFT code (and the DFT code for the ground state's spin–orbit coupling)", "known_error": "In our one test on a magnet of a 4d or 5d metal HSE06's gap was about 2 eV wider than the measured one, and in 44 magnetic insulators of 3d metals it missed by 0.7 eV on average."}, "notes": ["Whether the gap is direct is judged in the zone of the magnetic cell, which is twice as large as the crystal's primitive cell and folds its bands.", "Spin–orbit coupling, which is left out, may change this gap.", "An atomic sphere holds only a third to three quarters of a 4d or 5d ion's spin.", "The remaining notes are on the crystal's structure and ground state.", "The magnetic orders were compared without spin–orbit coupling, which is strong on Ir, and can change which is lowest.", "r²SCAN can choose the wrong magnetic order, or give one to a crystal that really has none."], "caution": "Some of these results are doubtful; see the notes after them.", "values": {"band_gap_eV": 1.77, "gap_type": "indirect", "least_direct_gap_eV": 1.85, "band_gap_with_spin_orbit_eV": null, "sizes_of_the_largest_moments_within_atomic_spheres_μB": {"Ir": 0.88, "O": 0.13}}, "structure": {"cell": {"a": 4.602, "c": 9.385}, "sites": [["Zn", "2a", 0, 0, 0], ["Ir", "2a", 0, 0, 0.3345], ["Sb", "2a", 0, 0, 0.6676], ["O", "4c", 0.1888, 0.1888, 0.4966], ["O", "4c", 0.195, 0.195, 0.1711], ["O", "4c", 0.2034, 0.2034, 0.8286]], "relaxed_in": "r²SCAN", "starting_structure": "a calculated one from the Alexandria database"}, "ground_state": {"method": "r²SCAN", "program": "The DFT code, and the DFT code for spin–orbit coupling, in r²SCAN's locally collinear form", "energy_above_hull_meV_per_atom": 34, "band_gap_eV": 0.58, "band_gap_with_spin_orbit_eV": 0.54, "magnetic_order": "antiferromagnetic"}, "notes_on_the_results": {"notes": ["HSE06 can hold up moments and open a false gap in a compound of a 4d or 5d metal that is really a metal, as many ruthenates and molybdates are.", "HSE06 with spin–orbit coupling isn't set up here for magnets. The change that the coupling makes in r²SCAN would leave a gap of 1.73 eV, but what it does to this partly filled shell there needn't hold in HSE06.", "The remaining notes are on the crystal's structure and ground state.", "By the formula's charges, its Ir has four 5d electrons, and in an octahedron spin–orbit coupling usually leaves such an ion with no moment (J = 0). So the real crystal may well have no moments on Ir, and no order of them. In our tests K₂OsBr₆ and Ba₂YIrO₆ kept their moments even with the coupling, though both are really non-magnetic (Warzanowski et al., doi:10.1103/PhysRevB.108.125120, 2023; and Hammerath et al., arXiv:1707.06027, 2017).", "The two runs' gaps are 0.56 eV with the coupling and 0.60 eV without it, and the gap that is given adds that change to the ground state's own.", "With spin–orbit coupling, Ir's spin density can point many ways within each atom, and r²SCAN has no unique form for that. The run with it takes the locally collinear form, which follows the spin's direction at each point. The gap and Ir's spin can depend strongly on that choice, and on the code. The projected form, which is the DFT code's default and takes only the spin along one axis, tends to give narrower gaps, and the multicollinear form wider ones. None is known to be the most accurate."]}, "run_times": {"this_property": ["HSE06 single point with band energies (36 atoms, 32 k-points, bands at 6 k-points, spin-polarised): 2.3 min on 32 vCPUs (AMD EPYC)."]}}